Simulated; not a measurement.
{"formula": "Ga2Se3", "space_group": "Cc", "property": "Seebeck coefficient against doping and temperature", "of": {"carriers": "electrons"}, "method": {"name": "Boltzmann equation at a constant relaxation time, on r²SCAN's bands with spin–orbit coupling", "program": "Our DFT code and BoltzTraP2 26.3.1", "known_error": "In our only tests with gaps over 1 eV in r²SCAN, on three oxides and TiCoSb, whose gaps reach 2.2 eV, it fell short of all 14 measured coefficients, typically by a third."}, "notes": ["BoltzTraP2 interpolated the bands from 275 k-points that symmetry leaves distinct, and misses further points near the edges by about 1 meV.", "Each mass is that of one parabolic band with as many electrons and the same conductivity or Seebeck coefficient.", "The values without an axis are for grains of all orientations side by side. In so low a symmetry the axes are the conductivity's principal ones, which are found anew at each doping and temperature.", "While one sign of carrier conducts, the coefficient depends on how the relaxation time changes with energy, and not on its length. The second set of values has scattering in proportion to the density of states, which in doped crystals missed measurements by more, nearly always falling short, and sometimes had the wrong sign.", "Doping only moves the Fermi level in the static crystal's bands, which is crude at 10²¹ per cm³. Phonon drag and polarons are left out, and whether the crystal can be so doped or so heated isn't calculated.", "The remaining notes are on the crystal's structure and ground state.", "The gap in r²SCAN is typically 20 to 30% too narrow, by our tests."], "caution": "Some of these results are doubtful; see the notes after them.", "structure": {"cell": {"a": 6.727, "b": 11.827, "c": 6.695, "beta": 108.64}, "sites": [["Ga", "4a", 0, 0.0852, 0], ["Ga", "4a", 0.0321, 0.2512, 0.5035], ["Se", "4a", 0.1341, 0.4146, 0.3634], ["Se", "4a", 0.145, 0.2566, 0.8899], ["Se", "4a", 0.1619, 0.0781, 0.3851]], "relaxed_in": "r²SCAN", "starting_structure": "a measured one from the Crystallography Open Database"}, "values": {"net_doping_per_cm3": [1e+18, 1e+19, 1e+20, 1e+21], "seebeck_coefficient_microvolt_per_K": {"300 K": [-279, -112, -63, null], "600 K": [-385, -205, -120, null], "900 K": [-484, -298, -173, null]}, "seebeck_coefficient_with_scattering_by_density_of_states_microvolt_per_K": {"300 K": [-226, -70, 31, null], "600 K": [-312, -128, 9, null], "900 K": [-373, -182, -27, null]}, "seebeck_coefficient_by_axis_microvolt_per_K": {"best conducting": {"300 K": [-280, -113, -74, null], "600 K": [-392, -214, -139, null], "900 K": [-504, -320, -197, null]}, "second": {"300 K": [-279, -112, -59, null], "600 K": [-385, -204, -111, null], "900 K": [-477, -290, -158, null]}, "third": {"300 K": [-278, -110, -47, null], "600 K": [-376, -193, -93, null], "900 K": [-460, -272, -141, null]}}, "conductivity_over_relaxation_time_1e18_per_ohm_m_s": {"300 K": [0.14, 1.3, 9.4, null], "600 K": [0.13, 1.2, 8.9, null], "900 K": [0.11, 1.0, 8.1, null]}, "conductivity_over_relaxation_time_by_axis_1e18_per_ohm_m_s": {"best conducting": {"300 K": [0.17, 1.6, 12, null], "600 K": [0.15, 1.5, 12, null], "900 K": [0.13, 1.3, 12, null]}, "second": {"300 K": [0.14, 1.3, 8.8, null], "600 K": [0.12, 1.1, 8.2, null], "900 K": [0.099, 0.94, 7.2, null]}, "third": {"300 K": [0.12, 1.1, 7.0, null], "600 K": [0.11, 1.0, 6.3, null], "900 K": [0.082, 0.78, 5.4, null]}}, "undoped_seebeck_coefficient_microvolt_per_K": {"900 K": -645}, "undoped_seebeck_coefficient_with_scattering_by_density_of_states_microvolt_per_K": {"900 K": -864}, "undoped_seebeck_coefficient_by_axis_microvolt_per_K": {"best conducting": {"900 K": -462}, "second": {"900 K": -832}, "third": {"900 K": -763}}, "undoped_conductivity_over_relaxation_time_1e18_per_ohm_m_s": {"900 K": 0.00032}, "undoped_conductivity_over_relaxation_time_by_axis_1e18_per_ohm_m_s": {"best conducting": {"900 K": 0.00044}, "second": {"900 K": 0.00029}, "third": {"900 K": 0.00023}}, "undoped_carriers_of_each_sign_per_cm3": {"900 K": 2600000000000000.0}, "fermi_level_above_the_conduction_band_bottom_eV": {"300 K": [-0.01, 0.08, 0.29, null], "600 K": [-0.09, 0.05, 0.26, null], "900 K": [-0.21, -0.02, 0.21, null]}, "conductivity_mass_in_electron_masses": {"300 K": [0.2, 0.21, 0.3, null], "600 K": [0.22, 0.23, 0.32, null], "900 K": [0.27, 0.28, 0.35, null]}, "seebeck_mass_in_electron_masses": {"300 K": [0.19, 0.19, 0.46, null], "600 K": [0.22, 0.23, 0.48, null], "900 K": [0.31, 0.33, 0.54, null]}, "highest_power_factor_over_relaxation_time_1e10_W_per_m_K2_s": {"300 K": 6.5, "600 K": 20, "900 K": 37}, "doping_at_that_power_factor_per_cm3": {"300 K": 3e+20, "600 K": 4e+20, "900 K": 5e+20}, "seebeck_coefficient_at_that_power_factor_microvolt_per_K": {"300 K": -53, "600 K": -87, "900 K": -109}, "with_a_coefficient_of_at_least_100_microvolt_per_K": {"highest_power_factor_over_relaxation_time_1e10_W_per_m_K2_s": {"300 K": 1.7, "600 K": 19}, "doping_at_that_power_factor_per_cm3": {"300 K": 7e+18, "600 K": 3e+20}, "seebeck_coefficient_at_that_power_factor_microvolt_per_K": {"300 K": -135, "600 K": -101}}, "gap_of_these_bands_eV": 1.58}, "ground_state": {"method": "r²SCAN", "program": "our DFT code", "energy_above_hull_meV_per_atom": 0, "magnetic_order": "none"}, "notes_on_the_results": {"notes": ["The bands have a gap of 1.58 eV, against a gap of 1.62 eV without spin–orbit coupling.", "Within 0.3 eV of their bottom, the conduction bands have minima at Γ (one valley) and at a point near k = (0.35, 0.99, −0.35) (2 valleys, 0.26 eV higher). Here k is in the reciprocal axes of the conventional cell. Valleys with a barrier of under 15 meV between them count as one.", "The undoped values hang on the gap, and the coefficient above all on the assumption that electrons and holes have the same relaxation time. At 900 K they hold only for a perfect crystal, since a real one's defects can outnumber so few carriers. At 900 K the coefficient can be tens of μV/K off, since the sums count no state over 18 kT from the Fermi level. At 300 and 600 K the gap is too wide for the sums to give them.", "A null Seebeck coefficient at one doping is where the Fermi level would lie over 0.5 eV beyond the gap, which wasn't calculated.", "The highest power factor is sought among the dopings of 10¹⁷ to 10²¹ per cm³ that give the coefficient the carriers' own sign, and leave the Fermi level within 0.5 eV of the gap. At 300 and 600 K its coefficient is under 100 μV/K in size, so the carriers' own conduction of heat would leave a poor thermoelectric.", "The remaining notes are on the crystal's structure and ground state.", "Only estimates put some other structures of this formula higher, so one may still be lower. They rest partly on a stored DFT result in VASP's r²SCAN, shifted by a fit to the scale of our DFT code's r²SCAN, and partly on a structure that a learned potential relaxed, and DFT didn't."]}, "run_times": {"this_property": ["Our DFT code, r²SCAN+SOC single point with band energies, 3 runs (10 atoms, 36 k-points): from 46 s (bands at 55 k-points) to 97 s (bands at 157 k-points) on 16 vCPUs (AMD EPYC), summing to 3.5 min.", "BoltzTraP2, band interpolation and Boltzmann transport (10 atoms, 18 bands, 275 irreducible k-points): 7 s on 4 vCPUs (Intel Xeon).", "BoltzTraP2, band interpolation and search for valleys (10 atoms, 18 bands, 275 irreducible k-points): 3 s on 4 vCPUs (Intel Xeon).", "Together these used 57 vCPU-minutes."]}}